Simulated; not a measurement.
{"formula": "Mg3In2F8", "space_group": "C2/m", "property": "effective masses", "method": {"name": "r²SCAN+rVV10 without spin–orbit coupling or phonons, as the bare bands' conductivity masses, averaged over each edge's carriers at 300 K", "program": "The DFT code and BoltzTraP2 26.3.1", "known_error": "In our tests against HSE06 with spin–orbit coupling, r²SCAN's mean masses were 8% off for the electrons of 12 semiconductors and 13% off for the holes of nine, which were mostly too light."}, "notes": ["The layers lie in the bc plane.", "A carrier's mass is the harmonic mean over directions.", "The distance to the next band is the least at one k-point, among the states within 0.1 eV of the edge.", "Spin–orbit coupling on its heavy atoms can change the masses markedly.", "Coordinates of k are in the reciprocal axes of the conventional cell.", "The remaining notes are on the crystal's structure and ground state.", "The gap of a halide in r²SCAN+rVV10 is typically 25 to 35% too narrow, by our tests."], "values": {"electron_mass_mₑ": 0.9, "electron_masses_by_direction_mₑ": {"along c": 0.54, "along b": 0.75, "normal to the bc plane": 6.1}, "electron_mass_within_layers_mₑ": 0.63, "electron_density_of_states_mass_mₑ": 2.0, "effective_density_of_conduction_states_at_300_K_per_cm3": 7e+19, "conduction_bottom_at": "zone-boundary point k = (0.5, 0.5, −0.5)", "distance_to_the_next_conduction_band_eV": 0.01, "hole_mass_mₑ": 1.4, "hole_masses_by_direction_mₑ": {"along b": 0.8, "at 21° from c": 1.4, "at 19° from [101]": 8.3}, "hole_mass_within_layers_mₑ": 1.1, "hole_density_of_states_mass_mₑ": 2.3, "effective_density_of_valence_states_at_300_K_per_cm3": 9e+19, "valence_top_at": "Γ", "distance_to_the_next_valence_band_eV": 1.26}, "structure": {"cell": {"a": 14.447, "b": 5.971, "c": 5.167, "beta": 109.3}, "sites": [["Mg", "2a", 0, 0, 0], ["Mg", "4h", 0, 0.2558, 0.5], ["In", "4i", 0.3115, 0, 0.8328], ["F", "4i", 0.071, 0, 0.3971], ["F", "4i", 0.4184, 0, 0.5617], ["F", "8j", 0.076, 0.2389, 0.8963]], "relaxed_in": "r²SCAN+rVV10", "starting_structure": "a calculated one from the Alexandria database"}, "ground_state": {"method": "r²SCAN+rVV10", "program": "dft", "energy_above_hull_meV_per_atom": 83, "magnetic_order": "none"}, "run_times": {"this_property": ["r²SCAN+rVV10 single point with band energies, 5 runs (13 atoms, 48 k-points): from 6 s (bands at 70 k-points) to 23 s (bands at 320 k-points) on 16 vCPUs (AMD EPYC), summing to 72 s.", "BoltzTraP2, band interpolation and Boltzmann transport (13 atoms, 3 bands, 587 irreducible k-points): 4 s on 4 vCPUs (AMD EPYC).", "Together these used 19 vCPU-minutes."]}}